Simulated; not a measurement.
{"formula": "SeF", "space_group": "P1", "property": "electric field gradients and quadrupole couplings", "method": {"name": "r²SCAN+rVV10", "program": "dft", "known_error": "In our tests on 74 crystals, 83 quadrupole couplings of various elements lay typically 10% from the measured ones, and within 25% four times in five, though small ones can be far off."}, "notes": ["The gradients are for atoms at rest. Vzz is the tensor's principal value of largest size. A site's number counts its element's sites in the structure's order.", "The remaining notes are on the crystal's structure and ground state.", "The gap of a halide in r²SCAN+rVV10 is typically 25 to 35% too narrow, by our tests."], "values": {"sites": {"Se1": {"Vzz_1e21_V_per_m2": -25.6, "asymmetry": 0.37}, "Se2": {"Vzz_1e21_V_per_m2": -53.1, "asymmetry": 0.39}, "Se3": {"Vzz_1e21_V_per_m2": -63.0, "asymmetry": 0.33}, "Se4": {"Vzz_1e21_V_per_m2": -59.1, "asymmetry": 0.38}, "F1": {"Vzz_1e21_V_per_m2": 23.3, "asymmetry": 0.19, "Vzz_axis": "towards a neighbouring Se"}, "F2": {"Vzz_1e21_V_per_m2": 24.6, "asymmetry": 0.21, "Vzz_axis": "towards a neighbouring Se"}, "F3": {"Vzz_1e21_V_per_m2": 17.1, "asymmetry": 0.07, "Vzz_axis": "towards a neighbouring Se"}, "F4": {"Vzz_1e21_V_per_m2": 16.6, "asymmetry": 0.22, "Vzz_axis": "towards a neighbouring Se"}}}, "structure": {"cell": {"a": 4.924, "b": 4.747, "c": 7.148, "alpha": 95.66, "beta": 99.09, "gamma": 95.19}, "sites": [["Se", "1a", 0, 0, 0], ["Se", "1a", 0.0478, 0.2684, 0.4351], ["Se", "1a", 0.4354, 0.6127, 0.5397], ["Se", "1a", 0.7025, 0.5374, 0.3024], ["F", "1a", 0.0349, 0.8246, 0.7828], ["F", "1a", 0.1841, 0.3122, 0.974], ["F", "1a", 0.3315, 0.8822, 0.0906], ["F", "1a", 0.7098, 0.1467, 0.8719]], "relaxed_in": "r²SCAN+rVV10", "starting_structure": "a calculated one from the Alexandria database"}, "ground_state": {"method": "r²SCAN+rVV10", "program": "dft", "energy_above_hull_meV_per_atom": 46, "magnetic_order": "none"}, "notes_on_the_results": {"notes": ["By Löwdin's projections, F1's p orbital along the axis of Vzz holds 1.60 electrons, and the two across it 1.94 each on average; F2's p orbital along the axis of Vzz holds 1.58 electrons, and the two across it 1.94 each on average; F3's p orbital along the axis of Vzz holds 1.67 electrons, and the two across it 1.94 each on average. These counts move charge from anions to cations, so they compare only between sites with like neighbours, and to about 0.03 electron. In our tests such counts followed large changes of a gradient, but not always those of about 10%.", "The remaining notes are on the crystal's structure and ground state.", "Another structure of this formula, one from Alexandria in space group P1 too but with its atoms arranged differently, lies 13 meV per atom below the crystal."]}, "run_times": {"this_property": ["r²SCAN+rVV10 single point with electric field gradients (8 atoms, 270 k-points): 18 s on 16 vCPUs (Intel Xeon).", "r²SCAN+rVV10 single point (8 atoms, 270 k-points): 20 s on 16 vCPUs (Intel Xeon).", "Together these used 10 vCPU-minutes."]}}